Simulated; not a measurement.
{"material": "amorphous Tb₀.₉Hf₀.₁O₁.₅₅ on Ga₂AsP", "family": "amorphous insulators on silicon, germanium and other cubic channels", "design": {"channel": "Ga2AsP", "host": "Tb", "guest": "Hf", "share": 0.1, "nitrogen": 0}, "what": "one periodic stack of amorphous Tb₀.₉Hf₀.₁O₁.₅₅ and Ga₂AsP(001), with two interfaces", "formula": "Ga48Hf5Tb42As20O85P20", "method": "A stack is periodic, with two abrupt interfaces on Ga₂AsP(001), and has no native oxide, interlayer, hydrogen or fixed charge. Both of the channel's faces end in Ga. The insulator has just enough extra anions to take the electrons of the faces' cut bonds. The channel is an unstrained, ordered cell of eight atoms, and not a random alloy. The insulator was melted and quenched between the faces by the learned potential PET-MAD, with every mass set to 25 u, under restraints that keep the channel whole, its back bonds free of anions, the anions apart and the film unpolarised. Then r²SCAN relaxed it for up to about eight steps at one k-point, with the channel's inner planes held, and lined up the two sides by the potentials at their atoms. The insulator's edges are medians over 6 cells of the glass alone, which PET-MAD quenched and r²SCAN relaxed. They are from PBE0 with 1/ε∞ of exact exchange, in one snapshot of PET-MAD's zero-point and 300 K vibrations. The channel's edges are HSE06's at r²SCAN's lattice, with the valence edge raised as spin–orbit coupling raises r²SCAN's. The code is our DFT code, but for the channel's lattice and spin–orbit shift and the glass's ε∞, which are VASP's.", "check_against_measurements": {"summary": "This method failed its check, against internal photoemission from one group on 12 channels and photoemission from seven groups on silicon. Between channels, a change in the insulator's conduction edge over the channel's valence edge was 0.68 eV off (root mean square), where 0.5 was allowed and predicting no change gives 0.70. A change of insulator was 0.69 eV off for electrons, against 0.64, and 0.87 for holes, against 0.92. Without silica, both were about twice as far off as predicting no change. Against internal photoemission, the conduction edges of insulators other than silica lay 0.5 eV too low on silicon, on average, and 0.5 eV too high on germanium. Barriers for holes were 0.7 eV too high on average, and Al₂O₃'s and HfO₂'s on silicon 0.9 to 2.3 eV too high. Nine of the alloy channels weren't compared, SiGe among them. The channel's gap, which the barrier for electrons subtracts, is unchecked, as are the density, the permittivity and the bonds.", "properties": {}}, "known_limit": "Where our DFT code holds a lanthanide's 4f shell in the core, it uses pslibrary's PAW files with an added f projector. That projector was set by agreement with VASP, so a repeat in VASP isn't wholly independent.", "caveats": ["The potential feels no long-range field, and it sets where the ions near the interface end up, and so the interface's dipole. Melting eight pairs again in r²SCAN moved their mean barriers by up to 0.7 eV, and the standard errors leave that out.", "A stack has a gap if r²SCAN gives it over 0.3 eV at its one k-point. The others are averaged in, and the mean is unsound if they are the majority.", "The learned potential treated Tb as Y. DFT has Tb with its 4f shell in the core, so the edges leave out any 4f levels.", "By our own rule, a cell is partly crystallised if its cations' strongest Bragg peak is over half a perfect crystal's. Glassy ones have 0.15 to 0.4 of it, and some lie between.", "The hybrid's gaps of these glasses can miss those of real films by about 2 eV either way. Silica's is 9.9 eV against a measured 8.9 (Afanas'ev and Stesmans, 2000)."], "this_stack": {"electron_barrier_ev": 1.605, "hole_barrier_ev": 2.287, "r2scan_gap_at_one_k_point_ev": 2.061}, "mean_of_all_stacks": {"electron_barrier_ev": 1.497, "hole_barrier_ev": 2.395, "percent_with_a_gap": 100.0}, "partly_crystallised": false, "strongest_bragg_peak_of_the_cations": 0.318, "mean_atom_of_the_channel_faces": {"bonds_to_insulator_anions": 2.062, "bonds_to_insulator_cations": 0.0, "bonds_along_the_face": 0.0, "share_with_under_four_bonds": 0.0}, "largest_force_left_ev_angstrom": 0.061, "quench_ps": 13.8, "structure_from_learned_potential": {"lattice_angstrom": [[11.115, 0.0, 0.0], [0.0, 11.115, 0.0], [0.0, 0.0, 31.485]], "sites_fractional": [["Ga", 0.9838, 0.9618, 0.4397], ["Ga", 0.2838, 0.2699, 0.4421], ["Ga", 0.0389, 0.4988, 0.4472], ["Ga", 0.2316, 0.7415, 0.4386], ["Ga", 0.5197, 0.0118, 0.4352], ["Ga", 0.7564, 0.2234, 0.447], ["Ga", 0.5097, 0.5189, 0.456], ["Ga", 0.7455, 0.7407, 0.4386], ["P", 0.138, 0.3719, 0.3985], ["As", 0.38, 0.1283, 0.3946], ["P", 0.1223, 0.8692, 0.3946], ["As", 0.3813, 0.6225, 0.4006], ["P", 0.634, 0.3787, 0.4079], ["As", 0.8833, 0.1182, 0.3972], ["P", 0.6299, 0.8731, 0.3948], ["As", 0.8829, 0.6077, 0.4023], ["Ga", 0.0089, 0.2509, 0.3537], ["Ga", 0.2452, 0.0013, 0.3525], ["Ga", 0.9989, 0.7411, 0.3535], ["Ga", 0.2504, 0.5037, 0.3535], ["Ga", 0.5136, 0.2586, 0.3553], ["Ga", 0.7473, 0.0025, 0.3519], ["Ga", 0.5028, 0.7485, 0.3535], ["Ga", 0.7459, 0.4952, 0.3567], ["P", 0.125, 0.125, 0.3089], ["As", 0.375, 0.375, 0.3089], ["P", 0.125, 0.625, 0.3089], ["As", 0.375, 0.875, 0.3089], ["P", 0.625, 0.125, 0.3089], ["As", 0.875, 0.375, 0.3089], ["P", 0.625, 0.625, 0.3089], ["As", 0.875, 0.875, 0.3089], ["Ga", 0.0044, 0.0, 0.2648], ["Ga", 0.2456, 0.25, 0.2648], ["Ga", 0.0044, 0.5, 0.2648], ["Ga", 0.2456, 0.75, 0.2648], ["Ga", 0.5044, 0.0, 0.2648], ["Ga", 0.7456, 0.25, 0.2648], ["Ga", 0.5044, 0.5, 0.2648], ["Ga", 0.7456, 0.75, 0.2648], ["P", 0.125, 0.375, 0.2206], ["As", 0.375, 0.125, 0.2206], ["P", 0.125, 0.875, 0.2206], ["As", 0.375, 0.625, 0.2206], ["P", 0.625, 0.375, 0.2206], ["As", 0.875, 0.125, 0.2206], ["P", 0.625, 0.875, 0.2206], ["As", 0.875, 0.625, 0.2206], ["Ga", 0.0044, 0.25, 0.1765], ["Ga", 0.2456, 0.0, 0.1765], ["Ga", 0.0044, 0.75, 0.1765], ["Ga", 0.2456, 0.5, 0.1765], ["Ga", 0.5044, 0.25, 0.1765], ["Ga", 0.7456, 0.0, 0.1765], ["Ga", 0.5044, 0.75, 0.1765], ["Ga", 0.7456, 0.5, 0.1765], ["P", 0.125, 0.125, 0.1324], ["As", 0.375, 0.375, 0.1324], ["P", 0.125, 0.625, 0.1324], ["As", 0.375, 0.875, 0.1324], ["P", 0.625, 0.125, 0.1324], ["As", 0.875, 0.375, 0.1324], ["P", 0.625, 0.625, 0.1324], ["As", 0.875, 0.875, 0.1324], ["Ga", 0.0045, 0.9988, 0.0858], ["Ga", 0.2447, 0.2518, 0.0868], ["Ga", 0.0094, 0.4947, 0.0903], ["Ga", 0.2432, 0.7563, 0.0858], ["Ga", 0.4988, 0.0093, 0.088], ["Ga", 0.7447, 0.248, 0.0867], ["Ga", 0.5009, 0.5024, 0.0868], ["Ga", 0.7426, 0.7549, 0.0889], ["P", 0.1184, 0.3703, 0.0412], ["As", 0.3921, 0.1541, 0.0411], ["P", 0.1329, 0.8917, 0.038], ["As", 0.3708, 0.6276, 0.0408], ["P", 0.6245, 0.3783, 0.0424], ["As", 0.8683, 0.1181, 0.0393], ["P", 0.6182, 0.8828, 0.0443], ["As", 0.8876, 0.6321, 0.0519], ["Ga", 0.9761, 0.2638, 0.9955], ["Ga", 0.2908, 0.0243, 0.9944], ["Ga", 0.0169, 0.7378, 0.0028], ["Ga", 0.2176, 0.5172, 0.0001], ["Ga", 0.533, 0.2648, 0.9857], ["Ga", 0.7027, 0.023, 0.996], ["Ga", 0.4806, 0.7829, 0.0005], ["Ga", 0.7745, 0.4933, 0.0115], ["O", 0.1933, 0.6231, 0.6611], ["O", 0.3532, 0.188, 0.6761], ["Tb", 0.7599, 0.2411, 0.5705], ["Tb", 0.9591, 0.2681, 0.6457], ["O", 0.5504, 0.6709, 0.7992], ["O", 0.6166, 0.1193, 0.7188], ["O", 0.1501, 0.6266, 0.5594], ["O", 0.2378, 0.2666, 0.7638], ["Tb", 0.6502, 0.3542, 0.8488], ["O", 0.4688, 0.3644, 0.6277], ["O", 0.2463, 0.553, 0.777], ["O", 0.9985, 0.272, 0.7153], ["Tb", 0.8534, 0.4731, 0.9184], ["O", 0.4438, 0.0434, 0.7742], ["Tb", 0.7282, 0.6662, 0.8367], ["O", 0.041, 0.004, 0.4922], ["O", 0.3552, 0.8323, 0.668], ["O", 0.0961, 0.8787, 0.9137], ["Tb", 0.5152, 0.4835, 0.5739], ["O", 0.1241, 0.6795, 0.8422], ["O", 0.174, 0.3311, 0.6525], ["O", 0.7364, 0.4854, 0.8006], ["O", 0.3985, 0.6243, 0.6094], ["O", 0.0875, 0.1015, 0.6618], ["O", 0.6727, 0.8174, 0.88], ["Tb", 0.3181, 0.6931, 0.8253], ["O", 0.9021, 0.0277, 0.8728], ["Tb", 0.1585, 0.5771, 0.9043], ["O", 0.4778, 0.3399, 0.9367], ["O", 0.1432, 0.127, 0.5694], ["O", 0.0691, 0.8435, 0.6483], ["Tb", 0.4176, 0.012, 0.6991], ["O", 0.6777, 0.9779, 0.8044], ["O", 0.0096, 0.1793, 0.9452], ["O", 0.6078, 0.3382, 0.5393], ["O", 0.7781, 0.2058, 0.7866], ["O", 0.6409, 0.8542, 0.5367], ["O", 0.6163, 0.1353, 0.9675], ["Tb", 0.7677, 0.5133, 0.6594], ["Tb", 0.2613, 0.996, 0.5234], ["O", 0.8241, 0.7093, 0.6503], ["Tb", 0.8593, 0.0245, 0.7823], ["O", 0.2801, 0.4671, 0.9483], ["O", 0.236, 0.1829, 0.4886], ["Hf", 0.2022, 0.3905, 0.808], ["O", 0.7362, 0.5779, 0.9633], ["Tb", 0.0206, 0.9916, 0.6041], ["O", 0.5881, 0.162, 0.8505], ["Tb", 0.036, 0.7724, 0.5225], ["O", 0.0273, 0.4211, 0.8026], ["Tb", 0.542, 0.8553, 0.7741], ["Tb", 0.9557, 0.9825, 0.9423], ["O", 0.0546, 0.9979, 0.7918], ["Tb", 0.042, 0.8641, 0.8457], ["O", 0.6351, 0.8627, 0.6211], ["Tb", 0.563, 0.4997, 0.7583], ["O", 0.9509, 0.4844, 0.6358], ["O", 0.1884, 0.2282, 0.8499], ["Tb", 0.7668, 0.7448, 0.5841], ["Tb", 0.6954, 0.0142, 0.8779], ["O", 0.3928, 0.3723, 0.4711], ["O", 0.0905, 0.747, 0.7332], ["Tb", 0.2565, 0.5075, 0.5163], ["O", 0.1467, 0.8794, 0.5644], ["Tb", 0.2915, 0.2226, 0.6048], ["Tb", 0.8654, 0.3728, 0.7566], ["Tb", 0.7197, 0.9826, 0.6722], ["O", 0.6307, 0.1188, 0.4609], ["Hf", 0.7435, 0.7499, 0.9362], ["O", 0.4454, 0.5772, 0.7011], ["O", 0.2278, 0.0412, 0.7281], ["Tb", 0.0004, 0.4956, 0.5686], ["Tb", 0.2471, 0.7621, 0.6086], ["O", 0.3531, 0.8058, 0.7698], ["Tb", 0.065, 0.9394, 0.7102], ["O", 0.579, 0.8631, 0.7077], ["O", 0.1269, 0.6316, 0.4665], ["O", 0.8938, 0.7652, 0.8087], ["O", 0.8493, 0.6577, 0.8942], ["O", 0.4022, 0.8635, 0.5678], ["Tb", 0.2476, 0.0665, 0.7981], ["O", 0.8602, 0.8525, 0.4637], ["O", 0.2544, 0.9091, 0.8436], ["Tb", 0.2835, 0.6947, 0.7202], ["O", 0.532, 0.3255, 0.7876], ["O", 0.3693, 0.8849, 0.9763], ["Tb", 0.3149, 0.4791, 0.6472], ["O", 0.4445, 0.5763, 0.5115], ["O", 0.6461, 0.5908, 0.6094], ["O", 0.7511, 0.9508, 0.9443], ["O", 0.2942, 0.4003, 0.5715], ["O", 0.339, 0.6928, 0.8969], ["O", 0.9515, 0.3, 0.5716], ["Tb", 0.9929, 0.2381, 0.8777], ["Hf", 0.5396, 0.9785, 0.5824], ["Tb", 0.2869, 0.8947, 0.911], ["O", 0.2746, 0.8104, 0.489], ["O", 0.5514, 0.0742, 0.6387], ["O", 0.277, 0.0916, 0.9396], ["O", 0.679, 0.4124, 0.712], ["Hf", 0.1811, 0.214, 0.7038], ["O", 0.84, 0.1918, 0.4991], ["Tb", 0.0147, 0.6263, 0.7816], ["O", 0.913, 0.5496, 0.7258], ["Tb", 0.7801, 0.9823, 0.5122], ["Tb", 0.294, 0.2923, 0.912], ["O", 0.8485, 0.0966, 0.6235], ["Tb", 0.4988, 0.2011, 0.5098], ["Tb", 0.5238, 0.7236, 0.6544], ["O", 0.0432, 0.418, 0.9023], ["O", 0.8733, 0.3861, 0.9813], ["O", 0.6167, 0.6645, 0.4654], ["O", 0.6207, 0.5258, 0.8814], ["Tb", 0.0024, 0.6601, 0.6739], ["O", 0.898, 0.6412, 0.5451], ["O", 0.8152, 0.3142, 0.8809], ["Tb", 0.5818, 0.2624, 0.6696], ["O", 0.6465, 0.0914, 0.5494], ["O", 0.9007, 0.8005, 0.968], ["O", 0.8717, 0.9718, 0.718], ["Hf", 0.5909, 0.1519, 0.784], ["O", 0.5591, 0.7234, 0.9538], ["Tb", 0.0452, 0.2113, 0.5153], ["Tb", 0.4757, 0.5587, 0.9247], ["O", 0.7465, 0.3235, 0.6342], ["O", 0.4509, 0.9825, 0.4874], ["O", 0.1123, 0.6283, 0.9735], ["O", 0.8918, 0.8928, 0.5592], ["O", 0.2919, 0.4535, 0.8616], ["O", 0.0652, 0.4163, 0.4995], ["Tb", 0.4762, 0.7813, 0.5064], ["O", 0.4041, 0.1103, 0.5625]]}, "structure_after_r2scan": {"lattice_angstrom": [[11.115, 0.0, 0.0], [0.0, 11.115, 0.0], [0.0, 0.0, 31.485]], "sites_fractional": [["Ga", 0.9802, 0.96, 0.4394], ["Ga", 0.2807, 0.2702, 0.4411], ["Ga", 0.0322, 0.4983, 0.4459], ["Ga", 0.2259, 0.7403, 0.4381], ["Ga", 0.5157, 0.01, 0.4346], ["Ga", 0.7497, 0.2222, 0.4467], ["Ga", 0.5055, 0.5164, 0.4555], ["Ga", 0.743, 0.738, 0.4385], ["P", 0.1353, 0.3719, 0.3978], ["As", 0.3778, 0.1278, 0.3939], ["P", 0.1194, 0.8691, 0.3938], ["As", 0.3785, 0.6227, 0.4007], ["P", 0.6319, 0.3776, 0.4073], ["As", 0.8806, 0.1179, 0.3976], ["P", 0.6285, 0.872, 0.3949], ["As", 0.88, 0.6074, 0.4011], ["Ga", 0.0075, 0.2495, 0.3538], ["Ga", 0.2438, 0.0003, 0.3525], ["Ga", 0.998, 0.7403, 0.3531], ["Ga", 0.2493, 0.5029, 0.3535], ["Ga", 0.5131, 0.2576, 0.3552], ["Ga", 0.7461, 0.0015, 0.352], ["Ga", 0.5017, 0.7473, 0.3534], ["Ga", 0.7436, 0.4938, 0.3561], ["P", 0.125, 0.125, 0.3089], ["As", 0.375, 0.375, 0.3089], ["P", 0.125, 0.625, 0.3089], ["As", 0.375, 0.875, 0.3089], ["P", 0.625, 0.125, 0.3089], ["As", 0.875, 0.375, 0.3089], ["P", 0.625, 0.625, 0.3089], ["As", 0.875, 0.875, 0.3089], ["Ga", 0.0044, 0.0, 0.2648], ["Ga", 0.2456, 0.25, 0.2648], ["Ga", 0.0044, 0.5, 0.2648], ["Ga", 0.2456, 0.75, 0.2648], ["Ga", 0.5044, 0.0, 0.2648], ["Ga", 0.7456, 0.25, 0.2648], ["Ga", 0.5044, 0.5, 0.2648], ["Ga", 0.7456, 0.75, 0.2648], ["P", 0.125, 0.375, 0.2206], ["As", 0.375, 0.125, 0.2206], ["P", 0.125, 0.875, 0.2206], ["As", 0.375, 0.625, 0.2206], ["P", 0.625, 0.375, 0.2206], ["As", 0.875, 0.125, 0.2206], ["P", 0.625, 0.875, 0.2206], ["As", 0.875, 0.625, 0.2206], ["Ga", 0.0044, 0.25, 0.1765], ["Ga", 0.2456, 0.0, 0.1765], ["Ga", 0.0044, 0.75, 0.1765], ["Ga", 0.2456, 0.5, 0.1765], ["Ga", 0.5044, 0.25, 0.1765], ["Ga", 0.7456, 0.0, 0.1765], ["Ga", 0.5044, 0.75, 0.1765], ["Ga", 0.7456, 0.5, 0.1765], ["P", 0.125, 0.125, 0.1324], ["As", 0.375, 0.375, 0.1324], ["P", 0.125, 0.625, 0.1324], ["As", 0.375, 0.875, 0.1324], ["P", 0.625, 0.125, 0.1324], ["As", 0.875, 0.375, 0.1324], ["P", 0.625, 0.625, 0.1324], ["As", 0.875, 0.875, 0.1324], ["Ga", 0.0035, 0.0, 0.0858], ["Ga", 0.2437, 0.2521, 0.087], ["Ga", 0.0088, 0.4949, 0.0904], ["Ga", 0.2425, 0.7556, 0.0857], ["Ga", 0.499, 0.0093, 0.088], ["Ga", 0.7431, 0.2482, 0.0868], ["Ga", 0.5003, 0.5027, 0.087], ["Ga", 0.7419, 0.7547, 0.0893], ["P", 0.1153, 0.368, 0.0415], ["As", 0.3891, 0.152, 0.0416], ["P", 0.1303, 0.8903, 0.0384], ["As", 0.3689, 0.6251, 0.0404], ["P", 0.6215, 0.3767, 0.0432], ["As", 0.8649, 0.1173, 0.0398], ["P", 0.6177, 0.8812, 0.0449], ["As", 0.8845, 0.6308, 0.0523], ["Ga", 0.9713, 0.2629, 0.9954], ["Ga", 0.283, 0.0218, 0.9958], ["Ga", 0.0127, 0.7363, 0.0035], ["Ga", 0.2133, 0.5147, 0.0003], ["Ga", 0.5263, 0.2599, 0.987], ["Ga", 0.7008, 0.0215, 0.9963], ["Ga", 0.477, 0.7841, 0.0015], ["Ga", 0.7706, 0.4922, 0.0122], ["O", 0.1836, 0.6206, 0.6608], ["O", 0.3474, 0.1946, 0.6767], ["Tb", 0.7516, 0.2409, 0.5687], ["Tb", 0.9496, 0.266, 0.6448], ["O", 0.5372, 0.6609, 0.8012], ["O", 0.6086, 0.1138, 0.7182], ["O", 0.145, 0.626, 0.558], ["O", 0.2261, 0.2662, 0.7631], ["Tb", 0.6387, 0.3484, 0.8491], ["O", 0.4592, 0.3598, 0.6255], ["O", 0.234, 0.5442, 0.7747], ["O", 0.9904, 0.271, 0.7149], ["Tb", 0.8396, 0.4673, 0.9181], ["O", 0.4356, 0.0378, 0.7732], ["Tb", 0.7204, 0.6641, 0.8377], ["O", 0.042, 0.0026, 0.4912], ["O", 0.3459, 0.8303, 0.6688], ["O", 0.0927, 0.8636, 0.9152], ["Tb", 0.5061, 0.4817, 0.5728], ["O", 0.1203, 0.6776, 0.8412], ["O", 0.1635, 0.3306, 0.6514], ["O", 0.7262, 0.4807, 0.8013], ["O", 0.3892, 0.6195, 0.61], ["O", 0.0793, 0.1005, 0.6612], ["O", 0.6652, 0.8153, 0.8812], ["Tb", 0.3205, 0.6614, 0.8264], ["O", 0.9012, 0.0218, 0.8737], ["Tb", 0.1455, 0.5797, 0.905], ["O", 0.4697, 0.3364, 0.9386], ["O", 0.1359, 0.1252, 0.5685], ["O", 0.0613, 0.8419, 0.6477], ["Tb", 0.4115, 0.0123, 0.6986], ["O", 0.6661, 0.971, 0.8054], ["O", 0.0041, 0.1783, 0.9453], ["O", 0.5999, 0.3366, 0.5371], ["O", 0.7698, 0.1961, 0.7873], ["O", 0.6327, 0.8529, 0.536], ["O", 0.6132, 0.1335, 0.9685], ["Tb", 0.7581, 0.5122, 0.6592], ["Tb", 0.2529, 0.994, 0.5225], ["O", 0.8116, 0.7119, 0.6504], ["Tb", 0.8513, 0.0104, 0.7828], ["O", 0.2702, 0.4641, 0.9477], ["O", 0.2367, 0.1861, 0.4889], ["Hf", 0.1881, 0.3867, 0.8077], ["O", 0.7253, 0.5757, 0.9644], ["Tb", 0.0118, 0.9901, 0.6033], ["O", 0.5753, 0.1553, 0.8508], ["Tb", 0.0289, 0.7716, 0.5206], ["O", 0.0136, 0.4176, 0.8025], ["Tb", 0.5275, 0.8488, 0.7756], ["Tb", 0.9541, 0.978, 0.9425], ["O", 0.0491, 0.9962, 0.7899], ["Tb", 0.0445, 0.8641, 0.8456], ["O", 0.625, 0.8614, 0.6206], ["Tb", 0.5556, 0.492, 0.7583], ["O", 0.9403, 0.4844, 0.6352], ["O", 0.1816, 0.231, 0.8497], ["Tb", 0.7586, 0.7439, 0.5831], ["Tb", 0.6919, 0.0128, 0.8785], ["O", 0.3908, 0.3729, 0.4693], ["O", 0.0801, 0.7443, 0.7329], ["Tb", 0.2496, 0.5078, 0.5137], ["O", 0.1376, 0.8777, 0.5639], ["Tb", 0.285, 0.2241, 0.6035], ["Tb", 0.8552, 0.3668, 0.7566], ["Tb", 0.7119, 0.9782, 0.6719], ["O", 0.6259, 0.1163, 0.4607], ["Hf", 0.7375, 0.7476, 0.9374], ["O", 0.4367, 0.5724, 0.7015], ["O", 0.222, 0.0419, 0.7268], ["Tb", 0.997, 0.4939, 0.5682], ["Tb", 0.2379, 0.7592, 0.6083], ["O", 0.3387, 0.7958, 0.7746], ["Tb", 0.0584, 0.9389, 0.7099], ["O", 0.5686, 0.8567, 0.7089], ["O", 0.1191, 0.6312, 0.4649], ["O", 0.8849, 0.7681, 0.8086], ["O", 0.8424, 0.6544, 0.8951], ["O", 0.3942, 0.8605, 0.5673], ["Tb", 0.2398, 0.0708, 0.7976], ["O", 0.8599, 0.8478, 0.4638], ["O", 0.2417, 0.9292, 0.8468], ["Tb", 0.2734, 0.6937, 0.7211], ["O", 0.5241, 0.3174, 0.7871], ["O", 0.3687, 0.888, 0.9775], ["Tb", 0.3101, 0.4764, 0.65], ["O", 0.4394, 0.575, 0.5103], ["O", 0.6366, 0.5897, 0.6087], ["O", 0.7486, 0.9491, 0.9449], ["O", 0.2872, 0.3971, 0.5683], ["O", 0.3333, 0.6878, 0.8981], ["O", 0.9459, 0.2976, 0.5707], ["Tb", 0.9849, 0.2341, 0.8775], ["Hf", 0.5305, 0.9772, 0.5816], ["Tb", 0.2839, 0.8888, 0.9117], ["O", 0.266, 0.8063, 0.4891], ["O", 0.5393, 0.0713, 0.6384], ["O", 0.2664, 0.0915, 0.9416], ["O", 0.6731, 0.4056, 0.7123], ["Hf", 0.1726, 0.2135, 0.7027], ["O", 0.8338, 0.1898, 0.4986], ["Tb", 0.0037, 0.6249, 0.7816], ["O", 0.8999, 0.548, 0.7256], ["Tb", 0.7695, 0.9811, 0.5101], ["Tb", 0.2851, 0.2871, 0.9135], ["O", 0.837, 0.0947, 0.6239], ["Tb", 0.4868, 0.1998, 0.5081], ["Tb", 0.5155, 0.7217, 0.6543], ["O", 0.0315, 0.4171, 0.9019], ["O", 0.8689, 0.3857, 0.9817], ["O", 0.6144, 0.6616, 0.4649], ["O", 0.6158, 0.5208, 0.8835], ["Tb", 0.9917, 0.6594, 0.6737], ["O", 0.8922, 0.6394, 0.545], ["O", 0.8037, 0.3044, 0.881], ["Tb", 0.5734, 0.2594, 0.6687], ["O", 0.6375, 0.0898, 0.5489], ["O", 0.8943, 0.7971, 0.9694], ["O", 0.864, 0.9666, 0.7177], ["Hf", 0.5846, 0.1438, 0.7841], ["O", 0.553, 0.725, 0.9543], ["Tb", 0.0407, 0.2108, 0.5141], ["Tb", 0.4705, 0.5559, 0.928], ["O", 0.737, 0.3234, 0.6329], ["O", 0.4438, 0.9802, 0.4862], ["O", 0.1079, 0.626, 0.975], ["O", 0.8826, 0.8936, 0.5577], ["O", 0.2822, 0.46, 0.8588], ["O", 0.0574, 0.4158, 0.4979], ["Tb", 0.4686, 0.7796, 0.5052], ["O", 0.3965, 0.1071, 0.5617]]}, "definitions": "The barrier for holes is the channel's valence edge less the insulator's, and that for electrons is the insulator's conduction edge less the channel's. By our own rule, the glass's valence edge passes over one filled level for every 20 anions, which in oxides usually puts it 0.2 to 0.7 eV under the highest, and with nitrogen can put it further. Its conduction edge passes over up to as many empty levels that are spread over fewer than ten atoms.", "run_times": ["r²SCAN and HSE06 on the channel's crystal in our DFT code (8 atoms): 49 s on 16 vCPUs (AMD EPYC).", "melt, quench and vibrations of the glass with PET-MAD, 6 runs (97 atoms): 772 to 885 s each on 4 vCPUs (Intel Xeon).", "r²SCAN relaxation of the glass in our DFT code, 6 runs (97 atoms): 144 to 736 s each on 16 vCPUs (AMD EPYC, Intel Xeon).", "levels of the glass in our DFT code, once with HSE06 and twice with dielectric-dependent PBE0, 6 runs (97 atoms): 218 to 543 s each on 16 vCPUs (AMD EPYC, Intel Xeon).", "melt and quench of the insulator on the channel with PET-MAD, 10 runs (220 atoms): 652 to 1,135 s each on 16 vCPUs (AMD EPYC, Intel Xeon).", "r²SCAN relaxation of the stack in our DFT code, 10 runs (220 atoms): 231 to 627 s each on 16 vCPUs (AMD EPYC, Intel Xeon)."]}